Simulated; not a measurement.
{"material": "amorphous As₂₃Se₄₁Te₃₆", "family": "selector and phase-change alloys", "design": {"base": "Se", "second": "As", "second_percent": 23, "third": "Te", "third_percent": 36, "fourth": null, "fourth_percent": 0}, "nominal_atomic_percent": {"As": 23.0, "Se": 41.0, "Te": 36.0}, "method": "One cell of this glass, which learned potentials quenched from the melt and DFT then relaxed. One cell's values scatter about the glass's. The melts were cooled under a load, which was chosen to bring six trial glasses near their measured densities. So fast a quench leaves more disorder than a real glass has, and the composition may really crystallise or unmix. VASP then calculated the cells in r²SCAN+rVV10 at one k-point, without spin. A cell counts as relaxed if no force is over 0.15 eV/Å. A learned potential proposes how the ions follow a strain or a field, and directions in which it slides are pinned. That can leave one cell's modulus a fifth too high. The moduli are Voigt's averages, an upper bound. Neighbours are counted within 0.4 Å of the sum of their covalent radii but not across four-membered rings, and their means are over the atoms. The mean bond length averages each kind of bond's median. The formation energy is from the elements' crystals and molecules, whose runs had their own cutoff and k-meshes, with no correction. The electrons' responses are plain r²SCAN's. The spectrum is of independent electrons on a finer mesh, with the empty bands raised by HSE06's shift. Tauc's line is fitted where α is 100,000 to 400,000 per cm. The index is at 1550 nm, from that spectrum alone. The index leaves out the defects' absorption, below the Tauc gap or under 0.25 eV in r²SCAN. A nearly gapless cell's index can be a fifth from the others'.", "check_against_measurements": {"summary": "Against measurements on chalcogenide films and glasses, this method's mean error, and its root-mean-square error in a change, were: density 3% low and 4% (32 cases, and 1 with no value); Young's modulus 14% low and 20% (32 cases); index 7% high and 11% (18 cases); dielectric constant κ 4% high and 24% (8 cases, and 2 with no value); Tauc gap 22% low and 29% (27 cases). Over amorphous materials of all sorts, they were 1% high and 2% for 50 bond lengths, and 1% high and 13% for 53 coordination numbers. Between like materials the Tauc gap did no better than predicting no change. There were too few cases to judge dielectric constant κ. No formation energy or thermal conductivity was compared.", "properties": {"density": {"bar": "met", "least_change_taken_as_resolved": "10%"}, "Young's modulus": {"bar": "missed, with an error in a change of 20%, against a bar of 13% and 44% for predicting no change", "least_change_taken_as_resolved": "22%"}, "refractive index": {"bar": "missed, with an error in a change of 11%, against a bar of 3.5% and 22% for predicting no change", "least_change_taken_as_resolved": "13%"}, "mean bond length": {"bar": "missed, with an error in a change of 2.7% among films, against a bar of 2% and 22% for predicting no change", "least_change_taken_as_resolved": "4%"}, "mean coordination number": {"bar": "missed, with an error in a change of 13% (15% among films), against a bar of 10% and 69% for predicting no change", "least_change_taken_as_resolved": "17%"}}, "failed": {"Tauc gap, between like materials": "an error in a change of 29%, against a bar of 9% and 24% for predicting no change"}}, "atoms_in_the_cell": {"As": 22, "Se": 40, "Te": 35}, "density_g_per_cm3": 4.941, "youngs_modulus_gpa": 15.911, "mean_coordination": 2.351, "mean_bond_length_angstrom": 2.575, "formation_energy_ev_per_atom": 0.039, "refractive_index": 3.536, "tauc_gap_ev": 0.936, "bulk_modulus_gpa": 12.587, "shear_modulus_gpa": 6.17, "electronic_dielectric_constant": 11.236, "hse06_gap_between_levels_at_gamma_ev": 1.257, "failures": [], "structure_from_the_learned_potential": {"cubic_cell_side_angstrom": 14.55, "positions_angstrom": {"As": [[8.845, 2.897, 10.374], [11.054, 9.389, 7.56], [14.51, 10.224, 6.72], [13.311, 4.264, 4.143], [3.367, 1.36, 10.495], [0.651, 6.876, 5.134], [5.316, 12.685, 3.294], [2.25, 11.157, 12.706], [10.22, 10.483, 1.159], [7.012, 4.193, 1.835], [14.382, 0.332, 7.873], [8.164, 9.255, 5.664], [10.258, 13.255, 2.959], [7.266, 0.176, 8.976], [3.775, 8.607, 10.703], [0.015, 1.052, 11.507], [7.453, 0.575, 4.289], [12.487, 2.936, 11.283], [4.996, 3.208, 13.636], [3.977, 5.341, 11.262], [14.04, 10.537, 0.001], [6.266, 0.617, 1.163]], "Se": [[1.582, 13.186, 7.775], [4.657, 4.456, 1.134], [9.12, 7.419, 6.769], [4.284, 1.042, 14.411], [9.862, 8.522, 2.42], [5.012, 10.312, 3.65], [14.448, 3.163, 5.942], [11.943, 11.632, 2.608], [3.712, 4.426, 9.07], [1.568, 9.374, 14.173], [4.697, 9.412, 12.819], [8.459, 11.799, 2.242], [9.519, 11.019, 6.671], [6.923, 12.448, 9.757], [10.193, 13.372, 12.063], [13.282, 4.788, 12.574], [8.039, 6.633, 10.308], [13.318, 9.128, 10.566], [14.396, 11.852, 12.576], [7.173, 1.309, 11.114], [5.542, 1.638, 3.263], [7.009, 12.445, 13.716], [6.29, 13.262, 5.398], [10.235, 4.22, 2.331], [2.166, 14.257, 11.669], [10.42, 0.214, 0.994], [1.185, 10.598, 4.656], [2.841, 3.74, 12.683], [7.891, 2.135, 6.007], [2.385, 5.21, 4.885], [2.181, 6.977, 11.434], [10.319, 2.47, 12.256], [2.281, 10.431, 10.364], [13.286, 14.304, 9.958], [12.602, 9.295, 5.656], [1.323, 8.447, 3.413], [3.041, 13.356, 3.795], [7.74, 2.385, 0.424], [7.328, 4.606, 11.211], [10.165, 11.095, 11.654]], "Te": [[3.788, 2.168, 6.5], [6.081, 5.458, 5.853], [12.436, 8.521, 13.744], [12.387, 7.464, 1.74], [0.867, 3.722, 1.429], [9.739, 7.67, 11.954], [11.954, 3.726, 8.846], [12.045, 13.768, 13.887], [1.399, 1.349, 4.867], [12.695, 13.387, 6.449], [5.097, 6.718, 8.097], [5.411, 12.76, 11.755], [3.914, 10.183, 5.935], [0.727, 6.509, 1.274], [9.408, 5.608, 4.364], [0.325, 0.304, 1.044], [10.233, 0.85, 6.286], [4.446, 7.277, 14.363], [3.782, 14.48, 8.106], [1.237, 2.695, 9.738], [2.05, 12.747, 1.492], [13.734, 14.251, 3.733], [12.026, 7.028, 9.926], [6.199, 9.454, 7.517], [11.764, 2.294, 3.231], [12.987, 3.364, 0.217], [14.072, 5.694, 8.392], [4.404, 6.511, 3.982], [8.152, 10.146, 13.058], [1.383, 8.023, 7.452], [8.212, 5.82, 0.122], [9.879, 14.423, 8.881], [11.737, 5.536, 5.878], [6.826, 7.901, 1.193], [12.473, 11.133, 9.135]]}}, "structure_relaxed_by_dft": {"cubic_cell_side_angstrom": 14.607, "positions_angstrom": {"As": [[8.709, 3.084, 10.598], [10.798, 9.285, 7.569], [0.034, 9.826, 7.144], [13.378, 4.076, 3.996], [3.294, 1.672, 10.58], [0.785, 6.824, 4.753], [5.62, 12.782, 3.682], [2.065, 11.478, 12.686], [10.011, 9.396, 1.621], [7.198, 4.342, 1.751], [14.354, 0.257, 7.938], [7.965, 8.902, 5.78], [9.777, 12.454, 3.176], [7.385, 0.358, 8.871], [3.733, 8.806, 10.787], [14.586, 1.135, 11.592], [7.787, 0.671, 4.235], [12.378, 3.1, 11.159], [5.019, 3.286, 13.682], [3.972, 5.37, 11.19], [13.85, 10.671, 14.428], [6.498, 0.797, 1.095]], "Se": [[1.712, 13.408, 7.798], [4.813, 4.544, 1.147], [9.292, 7.342, 7.045], [4.414, 1.11, 14.509], [10.401, 8.2, 3.714], [5.247, 10.424, 4.209], [14.577, 3.099, 5.845], [11.601, 11.042, 2.541], [3.548, 4.416, 9.044], [1.556, 9.915, 14.461], [4.578, 9.584, 12.945], [8.192, 10.937, 2.09], [9.327, 10.821, 6.341], [7.082, 12.627, 9.433], [10.305, 13.522, 12.296], [13.222, 4.955, 12.431], [7.957, 6.666, 10.456], [13.227, 9.72, 10.042], [14.31, 12.157, 12.583], [7.17, 1.293, 11.109], [5.854, 1.757, 3.244], [6.865, 12.476, 13.302], [6.714, 13.594, 5.664], [10.66, 4.503, 2.092], [2.153, 14.578, 11.836], [9.801, 14.271, 1.492], [1.227, 10.627, 5.14], [2.849, 3.853, 12.767], [8.512, 2.359, 5.775], [2.578, 5.199, 4.378], [2.209, 7.048, 11.417], [10.319, 2.521, 12.318], [1.981, 10.398, 10.48], [13.41, 14.308, 10.075], [12.689, 9.2, 5.914], [1.324, 8.83, 3.52], [3.418, 13.514, 4.249], [7.871, 2.614, 0.205], [7.308, 4.754, 11.642], [10.307, 11.207, 11.904]], "Te": [[3.735, 2.328, 6.288], [6.205, 5.483, 6.206], [12.949, 8.537, 13.116], [12.869, 7.353, 0.99], [0.799, 3.751, 1.279], [9.894, 7.696, 11.838], [11.448, 4.213, 8.956], [11.652, 13.781, 14.441], [1.694, 1.491, 4.72], [13.024, 12.842, 6.764], [5.098, 6.8, 8.327], [5.334, 12.748, 11.262], [4.032, 10.312, 6.413], [0.915, 6.601, 1.15], [9.541, 5.734, 3.998], [0.616, 14.399, 1.402], [10.631, 0.943, 6.189], [4.335, 7.285, 14.238], [3.776, 0.174, 8.252], [1.076, 2.816, 9.817], [2.344, 12.43, 2.121], [13.348, 14.154, 3.509], [12.01, 7.283, 9.708], [6.388, 9.401, 7.905], [11.833, 2.102, 3.04], [13.052, 3.431, 14.537], [13.908, 5.568, 8.124], [4.765, 6.469, 4.088], [7.962, 10.232, 12.591], [1.461, 7.54, 7.224], [8.33, 6.365, 0.357], [9.991, 0.156, 8.825], [11.862, 5.425, 5.806], [6.421, 8.102, 1.231], [11.729, 11.632, 9.097]]}}, "run_times": ["melt and quench on a learned NEP in LAMMPS, and an anneal on PET-MAD-S 1.6, 6 runs (97 to 103 atoms): 1,157 to 1,268 s each on 4 vCPUs (AMD EPYC).", "r²SCAN+rVV10 relaxation in VASP, 6 runs (97 to 103 atoms): 978 to 2,328 s each on 16 vCPUs (AMD EPYC, Intel Xeon).", "r²SCAN response to a field in VASP, 2 runs (97 to 103 atoms): 3,105 to 10,601 s each on 16 vCPUs (AMD EPYC).", "r²SCAN+rVV10 force constants in VASP (97 atoms): 567 s on 16 vCPUs (AMD EPYC).", "r²SCAN+rVV10 elastic constants in VASP, 6 runs (97 to 103 atoms): 816 to 2,480 s each on 16 vCPUs (AMD EPYC, Intel Xeon).", "HSE06 levels in VASP, 4 runs (97 to 103 atoms): 149 to 332 s each on 16 vCPUs (AMD EPYC).", "r²SCAN optical spectrum in VASP, 4 runs (97 to 103 atoms): 555 to 910 s each on 16 vCPUs (AMD EPYC).", "r²SCAN response to a field in VASP, with no result, 2 runs: 107 to 174 s each on 16 vCPUs (AMD EPYC)."]}